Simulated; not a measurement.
{"material": "amorphous Co₇₅B₁₅Fe₁₀", "nominal_atomic_percent": {"B": 15.0, "Co": 75.0, "Fe": 10.0}, "how_its_cells_were_made": "The learned potential PET-OMat-S 1.0 cooled 4 melts of about 100 atoms (starting temperature 2600 to 3100 K) at 72 to 260 K/ps, with its pressure corrected to DFT's, to 45% of their starting temperature, and then to 300 K in a few ps. VASP, in r²SCAN at one k-point, with collinear spin from a ferromagnetic start, then relaxed each glass's atoms and volume at 0 K. So fast a quench leaves more disorder than a real glass has, and the composition may really crystallise or unmix.", "cell": "Number 1 of 4. One cell's values scatter about the glass's.", "atoms_in_the_cell": {"B": 15, "Co": 75, "Fe": 10}, "structure": {"method": "A learned potential's quench, relaxed in r²SCAN by VASP.", "cubic_cell_side_angstrom": 10.065, "positions_angstrom": {"B": [[7.38, 6.96, 4.86], [9.81, 7.31, 1.99], [7.83, 4.32, 2.45], [0.97, 4.43, 4.65], [9.25, 7.02, 4.99], [7.75, 2.37, 7.5], [9.19, 9.6, 7.2], [8.71, 9.79, 4.13], [1.05, 0.63, 0.38], [4.97, 9.61, 3.26], [9.75, 6.46, 8.02], [2.23, 6.82, 6.77], [0.89, 9.67, 7.32], [6.86, 4.07, 8.37], [0.72, 3.48, 7.41]], "Co": [[8.43, 6.01, 1.48], [3.14, 8.61, 3.62], [4.0, 6.03, 3.56], [2.25, 9.29, 5.84], [9.56, 1.53, 7.75], [4.74, 0.59, 9.03], [3.62, 1.07, 3.99], [0.3, 7.83, 6.61], [6.32, 5.91, 7.83], [6.18, 8.42, 8.85], [4.03, 3.47, 4.51], [6.18, 0.07, 6.89], [0.64, 5.01, 9.06], [7.12, 3.74, 6.16], [5.68, 7.8, 3.96], [2.05, 8.92, 0.56], [6.72, 4.44, 0.63], [2.36, 0.23, 8.58], [5.9, 3.89, 3.16], [4.14, 10.05, 1.53], [8.22, 5.76, 9.24], [8.92, 3.96, 7.85], [8.3, 6.12, 6.56], [7.99, 1.21, 5.9], [8.27, 8.67, 5.67], [2.21, 4.64, 3.05], [8.2, 7.9, 3.2], [6.72, 9.99, 4.3], [3.88, 1.38, 6.57], [2.27, 3.42, 6.13], [0.79, 5.27, 1.3], [1.79, 7.25, 2.19], [8.07, 5.07, 4.33], [0.09, 0.38, 5.48], [9.17, 3.82, 0.5], [0.03, 9.47, 9.13], [4.07, 8.44, 9.75], [6.37, 6.14, 2.55], [9.2, 1.23, 0.47], [7.54, 2.52, 9.48], [5.14, 2.56, 0.52], [2.62, 3.96, 0.34], [4.14, 7.49, 1.79], [2.61, 4.86, 8.04], [4.73, 4.03, 6.82], [8.31, 7.96, 8.11], [3.97, 7.43, 5.59], [1.58, 1.5, 6.8], [0.39, 8.64, 3.92], [9.74, 3.75, 3.07], [9.99, 9.25, 1.61], [6.16, 8.66, 1.76], [7.57, 2.45, 1.76], [5.69, 6.56, 0.17], [3.36, 2.64, 8.47], [5.68, 1.46, 2.75], [6.16, 7.77, 6.39], [4.14, 6.61, 7.9], [5.76, 2.29, 7.91], [4.64, 9.59, 5.28], [7.77, 2.62, 4.04], [9.73, 3.05, 5.6], [1.08, 2.59, 1.64], [3.53, 2.71, 2.31], [0.04, 6.02, 3.52], [6.47, 0.56, 0.46], [4.41, 4.92, 1.53], [2.84, 6.33, 0.05], [3.16, 5.35, 5.67], [0.16, 7.22, 10.02], [2.88, 1.48, 0.41], [1.94, 7.89, 8.41], [5.72, 2.0, 5.22], [0.65, 5.36, 6.45], [4.82, 4.51, 9.17]], "Fe": [[1.62, 2.36, 4.12], [8.08, 8.23, 0.44], [9.7, 1.32, 3.26], [1.83, 0.35, 2.57], [0.92, 2.58, 9.34], [5.76, 5.56, 5.23], [4.09, 8.98, 7.46], [7.74, 0.26, 8.61], [7.91, 0.13, 2.25], [1.74, 6.91, 4.7]]}}, "density": {"method": "The volume that VASP's r²SCAN gave after the learned potential's quench.", "known_error": "Against 31 measured amorphous metals it was 3% high on average, and its root-mean-square error in a change was 9%.", "g_per_cm3": 8.37}}